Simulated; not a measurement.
{"formula": "Li4TaNb3O12", "space_group": "R3", "property": "point defect", "of": {"defect": "interstitial H"}, "method": {"name": "r²SCAN supercell at one k-point, searched from several starting structures in PBEsol, corrected for its size, and set against HSE06's band edges, with the energies of the states that are stable or nearly so from a larger supercell of 220 atoms", "program": "VASP 6.6.1, with our DFT code for the band edges and the permittivity, and pydefect 0.10.1 for the correction", "known_error": "This sort of defect wasn't checked systematically, but donors' levels deeper than 0.1 eV were 0.4 eV from measured ones on average, and anion vacancies' 0.6 eV; formation energies were 0.5 eV off for Schottky and Frenkel pairs, nearly all in halides, and a like calculation of neutral oxygen vacancies was 0.8 eV off; those tests had no larger supercell."}, "notes": ["Charges from +1 to −1 were calculated, in a supercell of 80 atoms whose images lie 10.3 Å apart. There, at one mean-value k-point, away from Γ, VASP relaxed 34 defect structures with PBEsol, and then, with r²SCAN, the best at each charge that the defect held. A relaxation stops, often at its first step in the second functional, once it is predicted to gain under 4 meV more in the first or 8 meV in the second, and that gain is counted. One that runs out of steps may have up to 50 meV left. The size correction (after Kumagai and Oba) uses a static permittivity of 26 to 41 by axis.", "Only its likeliest places were calculated, so a lower one may have been missed. Only the nearest neighbours are listed, so longer bonds may be left out. In such a compound of Nb and Ta, HSE06's gap may be too wide as well as too narrow, and the levels' depths err with it. The edges' error also passes into the formation energies of charged states, and of those with a shallow or localised carrier.", "The remaining notes are on the crystal's structure and ground state.", "In a wide-gap oxide of Ti, V, Nb, Ta, Mo or W, the gap in r²SCAN is typically 0 to 15% below the measured edge of absorption, by our tests."], "caution": "Some of these results are doubtful; see the notes after them.", "values": {"host_band_gap_eV": 5.03, "stable_charges": null, "transition_levels": [{"charges": "+1/0", "above_valence_band_eV": null, "below_conduction_band_eV": null}, {"charges": "0/-1", "above_valence_band_eV": null, "below_conduction_band_eV": null}], "formation_energy_with_fermi_level_at_valence_band_top_eV": {"+1": -2.62, "0": null, "-1": 6.25}, "formation_energy_with_fermi_level_in_mid_gap_eV": -0.1, "growth_for_these_energies": {"favours_the_defect": "most", "chemical_potentials_from_elements_at_0_K_eV": {"H": -0.71}, "in_equilibrium_with": ["H₂ gas at 1000 K and 1 bar"]}, "unpaired_electrons": {"+1": 0, "0": 1, "-1": 0}}, "structure": {"cell": {"a": 5.137, "c": 27.725}, "sites": [["Li", "3a", 0, 0, 0], ["Li", "3a", 0, 0, 0.248], ["Li", "3a", 0, 0, 0.4984], ["Li", "3a", 0, 0, 0.7486], ["Ta", "3a", 0, 0, 0.3573], ["Nb", "3a", 0, 0, 0.1076], ["Nb", "3a", 0, 0, 0.6077], ["Nb", "3a", 0, 0, 0.8577], ["O", "9b", 0.0099, 0.3783, 0.4732], ["O", "9b", 0.0105, 0.6318, 0.723], ["O", "9b", 0.0101, 0.6316, 0.2232], ["O", "9b", 0.0108, 0.3799, 0.9732]], "relaxed_in": "r²SCAN", "starting_structure": "an ordered model of a disordered alloy, made by putting other elements into a structure from the Materials Project or the Crystallography Open Database and relaxing it with the learned potential PET-OMat"}, "ground_state": {"method": "r²SCAN", "program": "our DFT code", "energy_above_hull_meV_per_atom": 1, "magnetic_order": "none"}, "notes_on_the_results": {"notes": ["Aligned by the mean electrostatic potential, HSE06's valence-band top lies 0.72 eV below r²SCAN's, and its conduction-band bottom 0.37 eV above r²SCAN's, whose gap is 3.94 eV with the supercell's settings. These values leave out spin–orbit coupling, which narrows the ground state's gap by 0.05 eV. Unless it is said below, a deep level stays put while those edges move, so its depth changes by that edge's shift.", "With r²SCAN, VASP also relaxed the states that are stable or nearly so in a larger supercell, of 220 atoms whose images lie 13.6 Å apart, and corrected them likewise. That changed their energies by +0.01 eV at +1, +0.01 eV at 0, +0.06 eV at 0 with the electron trapped, −0.15 eV at 0 with the electron trapped in another way and −0.01 eV at −1. The results include those changes, while the structures, the relaxation that follows a capture and any other state's energy are the first cell's. Counting from the valence-band top, the first cell alone gave (+1/0) at 4.42 eV; (0/−1) unsettled at 4.46 eV. Not all of that is settled. A still larger cell might move (+1/0) by up to as much again, either way.", "The charges' crossing (+1/−1) lies 4.43 eV above the valence-band top.", "At a charge of +1, it has 1 O at 1.00 Å. At a charge of −1, it has 1 Nb at 1.70 Å and 1 Li at 1.96 Å. At a charge of 0 the defect has the localised electron. 36% of its orbital is on one Nb, with 44% in all on four more Nb nearby. The first Nb's 6 bonds to O, of 1.89 to 2.17 Å, change by between −0.08 and +0.08 Å.", "The following capture's numbers are only for information, and aren't settled, since the energy of one of its two charges isn't. At a charge of 0 the defect can capture a hole from the valence-band top, which frees 4.29 eV. The atoms then move, by 1.9 amu^½ Å in mass-weighted distance, and give 0.72 eV to phonons, so the emission peaks at 3.57 eV. Of that relaxation, 0.30 eV is the correction for the cell's size, mostly for the ions' polarisation beyond it. The motion and its forces are only those within the cell. By the forces that set off that motion, the phonons' mean energy is 72 meV, and so the Huang–Rhys factor is 10. That makes the band 0.53 eV wide at half its height in the cold, and 0.57 eV at 300 K. The two states' parabolas cross 4.4 eV up, which is the classical barrier to capture without light. Any error in HSE06's gap passes into these energies.", "At a charge of 0 the electron is loosely trapped. In our tests such ones came out up to 1.1 eV deeper than in HSE06, so that charge's energy and levels aren't settled.", "These numbers aren't settled, and are only for information. The charges that came out stable are +1, 0 and −1. With the Fermi level at the valence-band top, the formation energy came out at 1.68 eV at a charge of 0. A localised carrier's energy is from an orbital of the distorted cell without it, and moves with its band edge from r²SCAN to HSE06. Counted from the valence-band top, the runs put the level (+1/0) at 4.29 eV and the level (0/−1) at 4.57 eV.", "H₂ is taken as no richer than at 1000 K and 1 bar, and all else is at 0 K. Steam and hydrogen's other gaseous compounds are counted only as solids at 0 K, so in a crystal that hydrogen reduces easily the true formation energy is higher. With the Fermi level less than 2.62 eV above the valence-band top its energy is below zero, so it would form until it had pushed the Fermi level back."]}, "run_times": {"this_property": ["Our DFT code, r²SCAN single point (20 atoms, 49 k-points): 5 s on 4 vCPUs (AMD EPYC 9R45).", "Our DFT code, HSE06 single point with band energies (20 atoms, 32 k-points, bands at 6 k-points): 65 s on 16 vCPUs (AMD EPYC).", "Our DFT code, r²SCAN single point with band energies (20 atoms, 108 k-points, bands at 4 k-points): 17 s on 4 vCPUs (AMD EPYC).", "Our DFT code, r²SCAN DFPT Γ-point phonons, permittivity and Born charges with their ground state (20 atoms, 49 k-points, further k-points of its own for the field's response): 37 s on 16 vCPUs (AMD EPYC).", "pydefect, finite-size charge corrections, 44 runs: 2 to 4 s each on 4 vCPUs, summing to 97 s.", "Its runs, timed or not, include those on the perfect crystal, and any on an element, but not those behind its hull of competing phases."]}}